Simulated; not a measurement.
{"formula": "W2Mn5SiB2", "space_group": "P4/mbm", "property": "magnetic ground state among collinear orders", "method": {"name": "r²SCAN", "program": "dft", "known_error": "On metals of V to Ni other than oxides and halides in our tests, it told rightly whether a magnet has a net moment or is an antiferromagnet in 82 of 96, made strong magnets' net moments 14% too large on average, and gave moments to 13 of 22 that have no magnetic order. Its competing phases and elements may have used any of our builds. Put on one zero, their energies agreed within 0.13 meV per atom in nine of ten, but about one magnetic run in fifty ended in another state."}, "notes": ["The moments are spins alone, and a site's is that within a sphere whose radius is about 0.4 of its atom's shortest bond.", "A label such as Mn1 counts that element's sites, in the structure's order.", "The values with spin–orbit coupling rest on a further run, with no atom moved and the spins started along c. All the others leave it out.", "Plain r²SCAN's moments in the antiferromagnetic metals that we tested were about right where the measured ones are large, but 1 to 2 μB too high where those are about 2 μB or less. Plain r²SCAN also gives moments, small or large, to many metals that have no magnetic order."], "caution": "Some of these results are doubtful; see the notes after them.", "values": {"magnetic_order": "antiferromagnetic", "kind_of_order_is_decided_in_this_method": false, "net_moment_μB_per_formula_unit": 0.0, "site_moments_μB": {"Mn1": [1.16, -1.16], "Mn2": [1.0, -1.0]}, "with_spin_orbit": {"sizes_of_spin_moments_μB": {"Mn": {"from": 1.01, "to": 1.16}}}, "without_it_on_the_same_k_points": {"sizes_of_spin_moments_μB": {"Mn": {"from": 1.0, "to": 1.16}}}, "list_of_orders": [{"order": "parallel spins", "energy_meV_per_magnetic_atom": 0}, {"order": "the ground state's order (spins opposed in none of the Mn2–Mn2 pairs at 2.69 Å and all of the Mn1–Mn1 pairs at 2.89 Å)", "energy_meV_per_magnetic_atom": 5.8}, {"order": "spins opposed in 2/3 of the Mn2–Mn2 pairs at 2.69 Å and none of the Mn1–Mn1 pairs at 2.89 Å", "energy_meV_per_magnetic_atom": 37}]}, "structure": {"cell": {"a": 8.506, "c": 2.933}, "sites": [["W", "4g", 0.1767, 0.6767, 0], ["Mn", "2c", 0, 0.5, 0.5], ["Mn", "8j", 0.0635, 0.2139, 0.5], ["Si", "2a", 0, 0, 0], ["B", "4g", 0.3757, 0.8757, 0]], "relaxed_in": "r²SCAN", "starting_structure": "a calculated one from the Alexandria database"}, "ground_state": {"method": "r²SCAN", "program": "dft", "energy_above_hull_meV_per_atom": 148}, "notes_on_the_results": {"notes": ["By their coarse meshes of k-points, the list's energies can be several meV off.", "The magnetic order is undecided, since the lowest states are too close to rank with confidence. One of them has a net moment of 3.9 μB per formula unit, and the values are for another. Spins are parallel out to 2.68 Å, and opposed in all of the Mn1–Mn1 pairs at 2.93 Å and in all of the Mn2–Mn2 pairs at 2.93 Å. The spins form alternating (001) layers, 2.9 Å apart.", "This is the lowest state found from 17 collinear starts. The list's distances and energies, per Mn, are from rougher runs with fewer k-points, on the structure relaxed from parallel spins. With the two compared states relaxed and with the full k-points, this state lies 2.3 meV per Mn below parallel spins. The list leaves out further states, from +43 up."]}}